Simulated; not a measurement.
{"film": "amorphous In–Ga–Zn oxide (In:Ga:Zn = 3:1:2)", "defect": "an oxygen vacancy", "method": "Plane-wave PAW DFT in VASP 6.6.1, with the potentials In_d, Ga_d_GW, Zn, O and H, at 450 eV, in a periodic amorphous cell of about 72 metal atoms, made self-consistent at the one k-point (¼, ¼, ¼). Each run begins with a rough one in PBEsol, which in a charged cell gives a BRMIX warning, as it starts from neutral atoms. Every run is a single point at a structure that r²SCAN relaxed in our DFT code, in a cell that a learned potential had quenched. A defect's structure is a minimum from a search about one site. It needn't be the lowest there, nor its charge the stable one. The cell has one defect for about 100 O, and a uniform background cancels any charge. Its O are matched to the perfect film's by the least movement, which also names any vacant site, and a distance from the defect is from the nearest of that site and its H. r²SCAN and LAK are meta-GGAs, and HSE06 is a screened hybrid. A shift is a core electron's binding energy, as XPS sees it, less its element's mean in the perfect cell. An initial-state shift has no hole, and is that of the depth of r²SCAN's 1s level, for the metals too. A shift with the hole comes from the cost in total energy of taking an electron from one atom's O 1s, In 3d, Ga 2p or Zn 2p shell and out of the cell, while the valence electrons relax, without spin, and the atoms and the other core electrons are held. That cost less the 1s level's depth is set against its mean over eight O, or two atoms of that metal, drawn at random from the perfect cell, and the difference is added to the initial-state shift. A defect's cell is aligned with the perfect one on the levels of the half of the atoms that lie furthest from the defect. The atoms described are any hydroxyl's O, the nearest metal to any H on metal and, where electrons are trapped, the nearby metal or pair of metals whose spheres gain most s electrons in r²SCAN. Beside an H, those must also match the metals that hold the electrons in our DFT code. If that leaves no O or no metal, the most changed one is added, which is that within 4 Å whose 1s level the defect moves most, up or down. In, Ga and Zn count as bonded to O within 2.65, 2.35 and 2.5 Å, and to H within 2.45, 2.2 and 2.25, and H to O within 1.3.", "film's_making": "The film is modelled by 7 cubic, periodic and stoichiometric cells of 168 atoms, with no surface and no hydrogen of their own. A learned potential cooled each from a melt, at 10 K/ps from 1,900 to 700 K, at no pressure. 1 more of this film's cells was dropped for beginning to crystallise. r²SCAN relaxed the cells to zero pressure, though a cube keeps a shear stress of about 1 GPa, and aged them: it put a vacancy (neutral, and +2) or a proton at each O, or a hydride beside each metal atom, relaxed, undid that and relaxed again, and kept any form that was over 0.04 eV lower with no O–O or metal–metal bond. A wider search can still find lower ones. A sputtered or ALD film isn't made so, and its structure may differ.", "known_errors": "An initial-state shift can have the wrong sign beside a defect: in our first 450 or so defects, r²SCAN's hole added 0.4 to 1.0 eV at a hydroxyl, and took 0.3 to 1.0 eV from a metal with trapped electrons, 0.2 ± 0.1 from a hydride's metal and 0.1 ± 0.2 from an O beside a vacancy. Beside a charged defect that was alone, with no free carriers, the shifts would be roughly 0.2 eV higher for each positive charge and lower for each negative one, which can be 100% of them, and that isn't added. The few drawn atoms leave the zero of the shifts with a hole unsure by about 0.04 eV, or 8% of a shift of 0.5 eV. In five defects' cells, a cutoff of 600 eV or four k-points moved r²SCAN's shifts by at most 0.01 eV, or 2% of their mean size. Between gases, such shifts were within about 5% of those of PySCF with all electrons, though each metal had only two or three gases. No larger cell was tried, and no second code has repeated a film.", "lab_check": "Against hydroxyls' measured O 1s shifts in eight crystalline hydroxides and oxyhydroxides, r²SCAN's were 14% (0.16 eV) off on average, mostly too small, which passes our bar of 25%. LAK's and HSE06's were 12% off. In amorphous InGaZnO₄, ZnGa₂O₄ and ZnAl₂O₄, seven separations of O 1s from a metal's line, less the same in that metal's own oxide, were 92% (0.23 eV) off in r²SCAN, which misses that bar, though the sources themselves scatter by 0.1 to 0.3 eV. The shifts of metal–metal bonds in GaSe and InSe had the right sign and were 33% too small, but are too few for a test. No shift at a vacancy or a hydride was checked.", "series": "XPS shifts: oxygen vacancies in amorphous In–Ga–Zn oxide (In:Ga:Zn = 3:1:2)", "cell": {"name": "cell 7, site 147", "atoms_with_no_defect": "In36 Ga12 Zn24 O96", "side_Å": 12.89, "film's_density_g/cm³": 6.19}, "charge": "0", "metals_about_the_vacant_site_in_the_perfect_film": "In3Ga", "atoms_within_4_Å_of_the_defect_or_described_below,_by_their_numbers_in_this_cell,_xyz_in_Å": "the vacant site: 0.00 0.00 0.00; In 23: 0.85 1.57 -0.59; In 26: 1.54 -0.32 1.32; In 6: -1.57 -0.20 1.61; O 163: -2.09 -1.55 0.07; O 115: 0.00 -1.59 2.10; O 111: 1.61 -0.14 -2.12; O 136: -0.72 1.77 1.95; Ga 39: -1.26 -2.11 -1.46; O 117: 0.34 -2.93 -1.37; Zn 65: 2.02 -2.02 -1.56; O 153: 2.79 -1.66 0.25; O 150: -0.51 2.91 -1.46; O 83: -1.28 -1.08 -3.00; O 143: -3.08 1.00 -1.33; Zn 67: 0.31 0.02 -3.56; O 148: 2.20 1.45 2.43; O 89: -3.22 1.13 1.51; O 114: 1.72 3.34 0.37", "about_this_form": ["In r²SCAN this form's highest filled level lies 0.3 to 0.7 eV under the conduction edge. "], "atoms": [{"line": "O 1s of atom 148", "is": "the most changed O within 4 Å", "neighbours_(and_how_many_O_each_metal_has)": "Zn at 1.97 Å (4 O), In at 2.10 Å (6 O), In at 2.19 Å (4 O), In at 2.42 Å (7 O)", "from_the_defect_Å": 3.58, "in_the_perfect_film": "Zn at 2.01 Å (4 O), In at 2.09 Å (5 O), In at 2.14 Å (6 O)", "moved_from_there_Å": 0.23, "initial-state_shift_in_r²SCAN_eV": -0.26, "of_which_the_change_from_the_perfect_film_eV": -0.3, "shift_with_the_hole_eV": {"r²SCAN": -0.51, "LAK": -0.55, "HSE06": -0.55}}, {"line": "In 3d of atom 23", "is": "a metal with a share of the trapped electrons", "neighbours": "O at 2.10, 2.20, 2.33 and 2.42 Å; nearest metal In at 2.78 Å", "from_the_defect_Å": 1.88, "in_the_perfect_film": "O at 2.07, 2.08, 2.13, 2.18 and 2.28 Å; nearest metal In at 3.04 Å", "moved_from_there_Å": 0.3, "s_electrons_gained_in_r²SCAN": 0.14, "initial-state_shift_in_r²SCAN_eV": 0.38, "of_which_the_change_from_the_perfect_film_eV": -0.03, "shift_with_the_hole_eV": {"r²SCAN": -0.25, "LAK": -0.27, "HSE06": -0.3}}, {"line": "In 3d of atom 26", "is": "a metal with a share of the trapped electrons", "neighbours": "O at 2.13, 2.14, 2.19 and 2.24 Å; nearest metal In at 2.78 Å", "from_the_defect_Å": 2.05, "in_the_perfect_film": "O at 2.08, 2.08, 2.09, 2.19 and 2.22 Å; nearest metal In at 3.11 Å", "moved_from_there_Å": 0.26, "s_electrons_gained_in_r²SCAN": 0.08, "initial-state_shift_in_r²SCAN_eV": 0.31, "of_which_the_change_from_the_perfect_film_eV": 0.06, "shift_with_the_hole_eV": {"r²SCAN": -0.23, "LAK": -0.26, "HSE06": -0.27}}], "other_atoms_within_4_Å": {"columns": "the atom (and its neighbours), its distance from the defect in Å, its initial-state shift in r²SCAN, and the change in that from the perfect film, in eV", "rows": ["In 6 (5 O, was 6 O) 2.26 0.14 0.28", "O 163 (In2Ga) 2.61 0.12 0.15", "O 115 (In4) 2.63 0.01 0.08", "O 111 (In2Zn2) 2.67 0.07 -0.26", "O 136 (InGaZn) 2.73 -0.02 0.26", "Ga 39 (4 O) 2.86 0.11 0.06", "O 117 (InGaZn) 3.25 -0.41 0.08", "Zn 65 (4 O) 3.25 -0.32 -0.24", "O 153 (In2Zn2) 3.26 0.26 -0.26", "O 150 (In2Zn2) 3.29 -0.08 -0.03", "O 83 (InGaZn2) 3.44 0.60 0.02", "O 143 (InZn2) 3.50 -0.37 -0.05", "Zn 67 (4 O) 3.58 0.26 -0.15", "O 89 (In2GaZn) 3.73 -0.16 0.01", "O 114 (In3Zn) 3.78 -0.44 -0.24"]}, "initial-state_shifts_in_r²SCAN_of_the_cell's_95_O": {"mean_change_from_the_perfect_film_of_the_12_within_4_Å_eV": -0.04, "greatest_eV": {"here": 1.01, "at_the_same_sites_in_the_perfect_film": 0.93}, "number_over_+0.8_eV": {"here": 1, "at_the_same_sites_in_the_perfect_film": 1}}, "mean_seconds_for_one_hole_on_16_vCPUs,_with_the_last_two_starting_from_r²SCAN's_orbitals": {"the start in PBEsol": 225, "r²SCAN": 359, "LAK": 487, "HSE06": 2555}, "run_times": ["r²SCAN ground state, with core levels and field gradients, in VASP, 2 runs (167 to 168 atoms): 542 to 721 s each on 16 vCPUs (AMD EPYC, Intel Xeon).", "single points with a core hole in r²SCAN, then LAK, then HSE06, in VASP, 3 runs (167 atoms): 3,061 to 4,303 s each on 16 vCPUs (AMD EPYC, Intel Xeon).", "LAK ground state, with core levels and field gradients, in VASP (167 atoms): 766 s on 16 vCPUs (AMD EPYC).", "HSE06 ground state, with core levels and field gradients, in VASP (167 atoms): 3,535 s on 16 vCPUs (AMD EPYC)."]}